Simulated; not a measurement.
{"formula": "Ti2Cu2AuZn2", "space_group": "R-3m", "property": "Mössbauer parameters", "of": {"nucleus": "197Au"}, "method": {"name": "r²SCAN", "program": "dft", "known_error": "Those of linear gold(I) were 11 to 38% too small, and those of square-planar gold(III) up to 1.9 mm/s off, most of all where the measured one is near zero. These runs use the DFT code's usual PAW data, as the ground state did."}, "notes": ["The hyperfine field rests on the calculated magnetic order, leaves out its orbital and dipolar parts, which can be as large, and isn't given as a value. It has hardly been tested at this nucleus, and may be several times off.", "Spin–orbit coupling is left out, which can move the gradients at and beside Au. In our tests it moved some heavy elements' by next to nothing, and Bi's in Bi₂Se₃ by over half.", "The gradients are those of the magnetic state, whose order, uneven filling of the orbitals or slight distortion can give a site a gradient or an asymmetry that the structure's symmetry forbids.", "The line was fitted to shifts from −1.47 to +2.45 mm/s, so one outside that range may be further off.", "The remaining notes are on the crystal's structure and ground state.", "r²SCAN can give a metal moments that are too large, or that the real one lacks, and can choose the wrong order."], "caution": "The crystal's structure or ground state is in some doubt; see the notes after the results.", "values": {"sites": {"Au": {"isomer_shift_mm_per_s": null, "quadrupole_splitting_mm_per_s": 0.24, "Vzz_1e21_V_per_m2": 2.17, "asymmetry": 0.42, "Vzz_axis": "along c (towards a neighbouring Cu)", "contact_hyperfine_field_T": null}}}, "structure": {"cell": {"a": 4.3, "c": 18.699}, "sites": [["Ti", "6c", 0, 0, 0.4332], ["Cu", "6c", 0, 0, 0.1536], ["Au", "3a", 0, 0, 0], ["Zn", "6c", 0, 0, 0.286]], "relaxed_in": "r²SCAN", "starting_structure": "a calculated one from the Alexandria database"}, "ground_state": {"method": "r²SCAN", "program": "dft", "energy_above_hull_meV_per_atom": 84, "magnetic_order": "antiferromagnetic"}, "notes_on_the_results": {"notes": ["The parameters are for atoms at rest. Velocities are for the γ ray of 77.3 keV. The splitting has the sign of eQVzz, for the ground level's tabulated quadrupole moment Q of +547 mb (Stone, IAEA, INDC(NDS)-0833, 2021).", "At Au the isomer shift comes out as +2.61 mm/s.", "At Au, a coarser mesh of k-points changes the quadrupole splitting by 0.01 mm/s.", "At Au the calculation gives a contact hyperfine field of zero.", "By Löwdin's projections in the DFT code, Au's d orbitals hold 9.69 electrons, and dxy + dx²−y² − (dxz + dyz)/2 − dz² is −0.01, with z along the axis of Vzz. These counts move charge from anions to cations, so they compare only between sites with like neighbours, and to about 0.03 electron. A positive imbalance makes Vzz more positive, but uneven p orbitals, which aren't counted, often outweigh it.", "The isomer shift is against a source in Pt, from the density at the nucleus by a straight line that is fitted to the measured shifts of 12 sites. It misses those by nearly a fifth of their range, so the shift isn't given as a value.", "The remaining notes are on the crystal's structure and ground state.", "In its magnetic order, a distortion strains the crystal by up to 0.3%, which is averaged out in the structure that is given."]}, "run_times": {"this_property": ["r²SCAN single point with electric field gradients (14 atoms, 960 k-points, spin-polarised): 4.6 min on 16 vCPUs (Intel Xeon).", "r²SCAN single point with electric field gradients on a coarser k-mesh as a check (14 atoms, 480 k-points, spin-polarised): 2.2 min on 16 vCPUs (Intel Xeon).", "r²SCAN single point (14 atoms, 800 k-points, spin-polarised): 2.4 min on 16 vCPUs (Intel Xeon).", "Together these used 2.5 vCPU-hours."]}}